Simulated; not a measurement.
{"step": "CHCC* → CH* + C2*", "face": "D0₂₃-ZrAl₃(110)", "about": "Part of a network of reactions for the thermal atomic layer deposition of ZrAl3 on itself. The slab was cut from the crystal at rev-vdW-DF2's lattice (a = 4.007, c = 17.296 Å), and is 8.6 Å thick, with its lowest 57% of atoms held and Al outermost. In rev-vdW-DF2 it had the lowest surface energy of 26 endings of 5 low-index faces that aren't polar, each in its smallest cell, at chemical potentials midway between those of the film's equilibria with its two neighbouring solids. In rev-vdW-DF2's tests of this slab with Cl, CO and an adatom, a finer k-mesh than the energies' moved an energy of adsorption by up to 0.03 eV (1.9%), a wider cell (where the site was the same) by 0.01 eV (0.7%), and more held layers by 0.05 eV (3.6%), where the percentages are of those energies' mean size. The film is taken to be this form of the crystal, though it may grow in another, or be amorphous.", "method": "Plane-wave PAW DFT in our DFT code. rev-vdW-DF2 made the structures and vibrations, from starts that learned potentials proposed, and r²SCAN+rVV10, optB88-vdW and RPBE are single points on those structures. optB88-vdW is close kin to rev-vdW-DF2, so their agreement shows little, and RPBE has no dispersion, so it binds large fragments too weakly. A star marks what is adsorbed. Each fragment is alone in its cell on a clean face, where a film that grows is crowded and rough. Energies are electronic, with no zero-point energy unless they say so. The slab is Al66Zr18, with its lowest 48 atoms held, in a cell of 1.47 nm² by 25 Å, with a dipole correction. Its k-mesh is 2×2 shifted for structures and 3×3 shifted for energies, which are extrapolated from a Gaussian smearing of 0.2 eV. Each energy had a search for lower electronic states. rev-vdW-DF2's also tested for a magnet, and the other methods have spin only where it found one. Wavenumbers are with the slab held still, so by the reduced mass the stretch of a bond to one of its atoms is too low, by up to about half where that atom is much the lighter. Reactants and products are each at their lowest found, and apart, from runs that aren't among those timed here. Atoms count as bonded within 1.22 times the sum of their covalent radii plus 0.1 Å, and hollows of different stacking aren't told apart.", "search": "The learned potential PET-MAD began 18 scans and 40 guesses with the bonds half made, and refined the lowest, which it also tried at 24 other places. Another learned potential climbed from 32 copies of the lowest tops. DFT tried 4 of the lowest paths, and a lower one may exist. Moves between sites and conformers are taken to be faster than the step. One calculator jumped between all these structures, which is the likely cause of any warning on its trajectory's energy.", "known_errors": ["Against 15 barriers of small molecules on Ru, Rh, Ir and NiAl, derived from measurements (three are those of functionals that match molecular beams, one of them RPBE), the mean absolute error was 0.41 eV (46% of the mean size) in rev-vdW-DF2, 0.50 (55%) in r²SCAN+rVV10, 0.35 (39%) in optB88-vdW and 0.16 (18%) in RPBE. On average rev-vdW-DF2 put the 7 from the gas 0.56 eV (77%) too low, the 5 splittings on the surface 0.29 eV (31%) too low and the 3 recombinations 0.28 eV (22%) too high. In rev-vdW-DF2, 29 differences between them of over 0.2 eV (0.87 on average) were 58% off, and 86% had the right sign. So rev-vdW-DF2 missed our pass mark (0.2 eV and 25%, with differences under 50% off and 85% right in sign). RPBE met it. Trends between faces are barely tested. No measured case had a halogen, a precursor or a large ligand, or was on Mo or a silicide.", "A random 162 steps were searched again on PET-MAD alone, about three times as hard and from another seed. In rev-vdW-DF2 its top was over 0.1 eV lower (about 14% of a typical barrier) in 24, and that much higher in 11. Only 10 of the lower ones were converged saddles that lead to the products, and those were at most 0.5 eV lower.", "As a test of the program alone, VASP made r²SCAN+rVV10 single points on the same structures for 1099 steps of smaller fragments without spin. Its barriers differed from our DFT code's by a mean 0.004 eV (0.6% of their mean size), and by at most 0.03."], "outcome": "The top is a saddle that was converged on DFT's forces, with a negative curvature along its mode. DFT relaxations from its two sides gave the structures before and after it. Those could stop at 0.05 eV/Å, so either may be a shelf and no true minimum.", "top_above_the_reactants_eV": {"rev-vdW-DF2": 1.51, "r²SCAN+rVV10": 1.61, "optB88-vdW": 1.51, "RPBE": 1.7, "range": "0.19 eV, 12% of their mean size (0.10 eV without RPBE)"}, "reaction_energy_eV": {"rev-vdW-DF2": 0.52, "r²SCAN+rVV10": 0.45, "optB88-vdW": 0.46, "RPBE": 0.62, "range": "0.17 eV, 33% of their mean size (0.07 eV without RPBE)", "signs": "agree"}, "rates": {"about": "By transition-state theory, at kT/h over the highest in free energy of the top and the two sides, with no tunnelling, diffusion or count of equivalent paths. Where two fragments meet, a constant is per site, and is to be multiplied by both coverages. The adsorbate's atoms vibrate harmonically on a rigid slab, with imaginary modes and those under 50 cm⁻¹ raised to that, which understates the entropy of what is loosely bound.", "°C": [200, 300, 400], "forward": {"rev-vdW-DF2_zero_point_change_to_the_top_eV": -0.07, "rev-vdW-DF2_prefactor_over_the_top_at_300_°C_per_s": "5.0e+12", "log10_rate_constant_per_s": {"rev-vdW-DF2": [-2.6, 0.1, 2.0], "r²SCAN+rVV10": [-3.7, -0.8, 1.3], "optB88-vdW": [-2.7, 0.0, 2.0], "RPBE": [-4.6, -1.6, 0.6], "range": [2.0, 1.7, 1.4], "range_without_RPBE": [1.1, 0.9, 0.7]}}, "backward": {"rev-vdW-DF2_zero_point_change_to_the_top_eV": 0.0, "rev-vdW-DF2_prefactor_over_the_top_at_300_°C_per_s": "1.8e+12", "log10_rate_constant_per_s": {"rev-vdW-DF2": [1.7, 3.6, 4.9], "r²SCAN+rVV10": [-0.1, 2.1, 3.6], "optB88-vdW": [1.0, 3.0, 4.4], "RPBE": [0.7, 2.8, 4.2], "range": [1.8, 1.5, 1.3], "range_without_RPBE": [1.8, 1.5, 1.3]}}}, "in_rev-vdW-DF2": {"apart": {"CHCC*": "C to 2 Al and 1 Zr; C to 1 Zr; C to 2 Al", "CH*": "C to 2 Al and 2 Zr", "C2*": "C to 1 Al and 1 Zr; C to 2 Al and 1 Zr"}, "along_the_path": {"before": {"eV_against_the_top_on_the_structures_mesh": -0.56, "parting_C2–C3_Å": 1.37, "bonded": "C to 2 Al; C to 1 Al; C to 1 Al and 1 Zr"}, "top": {"eV_against_the_top_on_the_structures_mesh": 0.0, "parting_C2–C3_Å": 1.95, "bonded": "C to 3 Al; C to 2 Al and 1 Zr (×2)"}, "after": {"eV_against_the_top_on_the_structures_mesh": -0.62, "parting_C2–C3_Å": 2.82, "bonded": "C to 3 Al; C to 2 Al and 1 Zr (×2)"}}, "at_the_top": {"bonds_to_the_slab_Å": {"C1–Al(s)": [1.98, 2.02, 2.37], "C2–Al(s)": [2.07, 2.08], "C2–Zr(s)": [2.2], "C3–Al(s)": [1.94, 2.14], "C3–Zr(s)": [2.42]}, "own_bonds_Å": {"C1–C2": 1.38, "C3–H4": 1.1}, "bader_charge_e": -3.98, "bader_charges_e": {"C1": -1.39, "C2": -1.14, "C3": -1.5, "H4": 0.05}, "work_function_eV": {"clean": 4.21, "with_it": 4.24}, "d_band_centre_of_the_bonded_atoms_when_clean_eV": 1.24, "largest_move_of_a_slab_atom_Å": 0.45, "wavenumbers_cm-1": "375i 300 338 403 431 471 535 556 709 823 1204 3020", "structure_Å": "C1 0.00 0.00 0.70; C2 -1.23 -0.24 0.12; C3 -3.10 -0.06 0.63; H4 -3.07 -0.43 1.66; Al(s) -0.55 1.06 -1.34; Al(s) -0.02 -1.94 0.13; Al(s) 1.82 0.49 0.10; Zr(s) -2.48 -1.16 -1.44; Al(s) -5.00 -0.62 -0.18; Al(s) -3.16 1.77 -0.01"}}, "run_times": ["a search for a fragment's poses with the learned potential PET-MAD (88 atoms): 423 s on 16 vCPUs (Intel Xeon).", "a search for a step's saddles with the learned potential PET-MAD (88 atoms): 576 s on 16 vCPUs (Intel Xeon).", "rev-vdW-DF2 search for a saddle and its ends in our DFT code, with the learned potential PET-MAD choosing the steps, 2 runs (88 atoms): 432 to 702 s each on 16 vCPUs (Intel Xeon).", "rev-vdW-DF2 relaxation of a slab in our DFT code (84 atoms): 34 s on 16 vCPUs (Intel Xeon).", "rev-vdW-DF2 single point on a slab in our DFT code, with a search for lower electronic states, 3 runs (84 to 88 atoms): 63 to 355 s each on 16 vCPUs (AMD EPYC, Intel Xeon).", "r²SCAN+rVV10 single point on a slab in our DFT code, with a search for lower electronic states, 2 runs (84 to 88 atoms): 99 to 118 s each on 16 vCPUs (AMD EPYC).", "optB88-vdW single point on a slab in our DFT code, with a search for lower electronic states, 2 runs (84 to 88 atoms): 50 to 56 s each on 16 vCPUs (AMD EPYC).", "RPBE single point on a slab in our DFT code, with a search for lower electronic states, 2 runs (84 to 88 atoms): 31 to 66 s each on 16 vCPUs (AMD EPYC, Intel Xeon).", "searches for saddles and their ends with a learned potential, and not DFT (88 atoms): 13 s on one shared H100.", "rev-vdW-DF2 force constants of an adsorbate by finite differences in our DFT code (88 atoms): 485 s on 16 vCPUs (Intel Xeon)."]}